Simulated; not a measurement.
{"formula": "CoNiZn2", "space_group": "I4/mmm", "property": "magnetocrystalline anisotropy and orbital moments", "method": {"name": "r²SCAN with spin–orbit coupling, in the projected form, by second variation, summed by tetrahedra", "program": "dft", "known_error": "On 20 ferromagnetic metals in our tests, given their measured structures and orders, it had the measured easy direction for 16 and the anisotropy constant within a factor of two for 10, but another order can reverse its sign. r²SCAN has no unique form for spins that can tilt. On 60 random magnets with small cells, in the DFT code but with smearing, older PAW data and coarser k-meshes, the spin–orbit part in its multicollinear form, which we trust less, differed from the projected form's by a median of 21%, and had the other sign for 6. In the projected form, second variation came within 10% of self-consistent runs for 56 of the 58 of those that had both."}, "notes": ["The remaining notes are on the crystal's structure and ground state.", "r²SCAN puts the magnetic metals Cr, Fe and Co too low in energy beside many of their compounds, so one that has been made can seem unstable, most of all where that element is among its competing phases.", "r²SCAN can give a metal moments that are too large, or that the real one lacks, and can choose the wrong order."], "caution": "The crystal's structure or ground state is in some doubt; see the notes after the results.", "structure": {"cell": {"a": 3.786, "c": 6.649}, "sites": [["Co", "2a", 0, 0, 0], ["Ni", "2b", 0, 0, 0.5], ["Zn", "4d", 0, 0.5, 0.25]], "relaxed_in": "r²SCAN", "starting_structure": "a calculated one from the Open Quantum Materials Database"}, "values": {"anisotropy_constant_MJ_per_m3": -0.56, "anisotropy_energy_meV_per_magnetic_atom": -0.17, "easy_plane_at_right_angles_to": "c", "direction_is_clear_of_the_k_point_error": true, "orbital_moments_μB": {"spins along c": {"Co": 0.061, "Ni": 0.002}, "spins along a": {"Co": 0.074, "Ni": 0.007}}}, "ground_state": {"method": "r²SCAN", "program": "dft", "energy_above_hull_meV_per_atom": 60, "magnetic_order": "antiferromagnetic"}, "notes_on_the_results": {"notes": ["In the calculated order, spins are parallel out to 3.79 Å, and opposed in all of the Co–Co pairs at 4.27 Å and in none at 5.35 Å. The real crystal's pattern can be another.", "Spin–orbit coupling is added to the collinear state by second variation. In r²SCAN the spin moments within atomic spheres are Co ±1.77, Ni ±0.06 μB.", "The spins lie in the plane at right angles to c. Along c they cost 0.167 meV per magnetic atom more, so K = −0.56 MJ/m³, to within about 0.01 from the k-points and how they are summed.", "In meV per magnetic atom, the energy along a less that along c is made of −0.152 from spin–orbit coupling in second variation with smearing, +0.000 from removing the smearing and −0.016 from the dipolar fields between the atoms (without a sample's shape). Half the change in each element's spin–orbit energy is Co −0.161, Ni +0.033, Zn −0.024. That splits what two elements cause together equally between them, and would add up to the first part if second order were exact.", "Orbital moments are means over a site's atoms, projected on orthogonalised (Löwdin) atomic orbitals, in second variation, and positive where parallel to the atom's spin.", "The dipolar part is summed over the spin density of the run without spin–orbit coupling. It leaves out each atom's field on itself, taking an atom to be all the points that lie nearest to it.", "In its projected form, r²SCAN sees the spin density only along the direction that is being tested, so a tilt of the spins away from that direction has no exchange field.", "The finest k-mesh has 3,456 points. The directions' energies are summed on it by tetrahedra, which have no smearing but converge more slowly with the k-mesh. The density, the spin and orbital moments and the elements' shares have a Gaussian smearing of 0.1 eV. The PAW data and the cutoff, of 561 eV, are the defaults of the DFT code.", "The anisotropy is for 0 K, and includes the dipolar energy. We haven't tested the orbital moments against measurements. The anisotropy belongs to the distorted crystal, and can be quite different in space group Fm-3m, with which the relaxation began.", "The remaining notes are on the crystal's structure and ground state.", "The crystal's relaxation began in space group Fm-3m with 4 atoms in the primitive cell, and didn't keep that symmetry.", "The pattern of the opposed spins is in doubt, since the order that was lowest in rougher runs seems to lack a change of structure by which the ground state gained."]}, "run_times": {"this_property": ["r²SCAN single point (8 atoms, 432 k-points, spin-polarised): 11 s on 4 vCPUs (Intel Xeon).", "NumPy and SciPy, dipolar sum over the spin density: 2 s on 4 vCPUs (Intel Xeon).", "r²SCAN single point with force-theorem magnetic anisotropy, continued from the converged state (8 atoms, 432 k-points, 3,456-point k-mesh for the non-self-consistent bands, spin-polarised): 2.4 min on 4 vCPUs (Intel Xeon).", "Together these used 10 vCPU-minutes."]}}